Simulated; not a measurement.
{"formula": "Ba3Fe3NbSi2O14", "space_group": "P321", "property": "phonon spectrum", "method": {"name": "harmonic phonons by finite displacements in r²SCAN+U", "program": "The DFT code for the forces and phonopy 4.13 for the interpolation, with our own scripts for the force constants and sums", "known_error": "In our tests of r²SCAN on magnetic insulators, mostly with a U, the highest optical frequency at Γ, without any longitudinal shift, was typically 1% from the measured one and at worst 35% (17 crystals), and the entropy, which lacks the spins' part, up to 22% too low (4)."}, "notes": ["The force constants are from frozen waves at 6 distinct wavevectors, on a superlattice that is at least 10 Å across. One 10.5 Å across wasn't run, since it might have passed our limits on one calculation's memory, time or number of runs.", "Its magnetic state has less symmetry than its space group, as has any distortion that comes with it, which can split modes, and where it makes two kinds of one named point, the softer is listed.", "The LO–TO splitting is from Born charges and ε∞ found by perturbation theory with PBEsol+U, on the crystal as relaxed in PBEsol+U, with a U of 3.5 eV on Fe, so the longitudinal modes and the highest frequency are less sure than the rest.", "The optical frequencies at Γ are without the shift of the longitudinal modes.", "The sums over the modes are given whether or not the crystal survives to each temperature, and leave out anharmonicity, thermal expansion and the spins' part.", "The forces are those of its calculated ferrimagnetic order at 0 K.", "An instability between the calculated wavevectors could be missed, as could a weak one to a uniform strain.", "The Debye temperature is that of a Debye spectrum with the same mean frequency, and can lie far from the usual one, which rests on the sound waves.", "The dispersion's lines are in the reciprocal axes of the conventional cell, and run from Γ up to the wave that doubles the primitive cell. A point with * is interpolated, which is least sure for the lowest branches, and can make a real mode imaginary. At ζ = 0 the longitudinal modes have their shift for that direction. The moments make some equivalent directions unlike. Each line is only one of those, and its indices don't say which.", "The remaining notes are on the crystal's structure and ground state.", "In our tests on oxides, the gap in r²SCAN with a U missed measured ones by 0.5 eV on average, and was about as often too wide as too narrow.", "r²SCAN+U can choose the wrong magnetic order, or give one to a crystal that really has none."], "caution": "The crystal's structure or ground state is in some doubt; see the notes after the results.", "structure": {"cell": {"a": 8.577, "c": 5.249}, "sites": [["Ba", "3e", 0.4317, 0, 0], ["Fe", "3f", 0.7478, 0, 0.5], ["Nb", "1a", 0, 0, 0], ["Si", "2d", "1/3", "2/3", 0.5234], ["O", "2d", "1/3", "2/3", 0.2191], ["O", "6g", 0.1006, 0.2158, 0.224], ["O", "6g", 0.1769, 0.7016, 0.6476]], "relaxed_in": "r²SCAN+U (U = 2.5 eV on Fe)", "starting_structure": "a calculated one from the Materials Project"}, "values": {"has_imaginary_modes": false, "highest_frequency_cm-1": 1016, "optical_frequencies_at_gamma_cm-1": [71, 81, 82, 83, 92, 92, 96, 96, 98, 122, 124, 125, 139, 141, 141, 176, 176, 179, 185, 185, 190, 215, 218, 222, 222, 244, 246, 249, 284, 284, 288, 299, 299, 316, 316, 325, 403, 403, 416, 417, 445, 445, 472, 474, 474, 499, 521, 521, 531, 561, 561, 565, 569, 614, 614, 624, 626, 780, 843, 844, 876, 882, 904, 907, 975, 988], "highest_longitudinal_frequency_at_gamma_cm-1": 1004, "frequencies_at_zone_boundary_cm-1": {"M": [50, 53, 53, 67, 68, 77, 86, 86, 87, 97, 107, 111, 112, 129, 131, 136, 136, 151, 158, 175, 182, 185, 195, 197, 207, 211, 220, 231, 244, 256, 260, 278, 285, 292, 297, 298, 308, 312, 335, 406, 408, 414, 433, 441, 453, 480, 493, 500, 500, 525, 533, 538, 546, 549, 566, 566, 614, 616, 632, 665, 780, 843, 877, 878, 881, 900, 945, 980, 983], "L": [54, 67, 74, 76, 84, 86, 91, 94, 95, 100, 103, 112, 121, 128, 136, 142, 148, 152, 158, 162, 173, 175, 186, 188, 194, 201, 207, 210, 210, 235, 250, 258, 291, 292, 301, 311, 323, 329, 352, 406, 407, 423, 429, 441, 444, 460, 473, 480, 515, 525, 527, 528, 530, 564, 571, 589, 592, 627, 654, 669, 800, 844, 863, 873, 882, 892, 912, 998, 1005], "A": [70, 70, 76, 77, 87, 89, 90, 90, 104, 107, 112, 112, 119, 120, 129, 129, 141, 153, 155, 165, 165, 175, 176, 194, 194, 197, 207, 207, 220, 227, 257, 267, 287, 287, 316, 317, 320, 320, 357, 398, 398, 421, 422, 452, 460, 461, 472, 473, 505, 524, 524, 535, 535, 548, 586, 586, 590, 649, 650, 679, 802, 844, 844, 876, 882, 899, 900, 994, 1016]}, "dispersion_cm-1": {"(ζ, 0, 0)": {"ζ = 0": [0, 0, 0, 71, 81, 82, 83, 92, 92, 96, 96, 100, 122, 125, 129, 139, 141, 147, 176, 179, 184, 185, 190, 199, 215, 218, 222, 225, 245, 246, 249, 284, 288, 292, 299, 299, 316, 321, 325, 403, 412, 417, 443, 445, 451, 472, 474, 499, 499, 521, 522, 531, 561, 562, 565, 569, 614, 616, 626, 666, 780, 843, 871, 876, 882, 906, 939, 975, 988], "ζ = 1/4*": [30, 34, 52, 66, 76, 80, 82, 88, 90, 91, 101, 104, 118, 125, 132, 136, 142, 147, 172, 175, 180, 189, 192, 205, 208, 214, 218, 229, 237, 246, 261, 284, 288, 295, 298, 299, 306, 316, 333, 404, 410, 416, 438, 442, 452, 477, 482, 497, 502, 523, 527, 532, 555, 557, 566, 568, 614, 616, 629, 665, 780, 843, 874, 876, 882, 904, 942, 977, 986], "ζ = 1/2": [51, 53, 53, 67, 68, 77, 86, 87, 87, 97, 107, 111, 111, 129, 130, 136, 137, 152, 158, 175, 182, 185, 195, 198, 207, 211, 220, 231, 244, 256, 261, 278, 285, 292, 297, 298, 308, 312, 335, 405, 408, 414, 433, 441, 453, 480, 493, 500, 500, 525, 533, 538, 546, 549, 566, 566, 614, 616, 634, 663, 780, 843, 877, 878, 881, 901, 944, 980, 983]}, "(ζ, ζ, 0)": {"ζ = 0": [0, 0, 0, 71, 81, 82, 83, 92, 92, 96, 97, 99, 122, 125, 129, 139, 141, 148, 176, 179, 184, 185, 190, 199, 215, 218, 222, 225, 245, 246, 249, 284, 288, 292, 299, 299, 316, 321, 325, 403, 411, 416, 443, 445, 451, 472, 474, 499, 499, 521, 521, 531, 561, 562, 565, 569, 614, 616, 625, 667, 780, 843, 872, 876, 882, 905, 939, 975, 988], "ζ = 1/3*": [41, 41, 53, 70, 72, 73, 87, 92, 92, 105, 105, 115, 120, 129, 130, 133, 137, 144, 144, 183, 183, 186, 186, 187, 217, 218, 226, 239, 239, 259, 260, 275, 276, 290, 297, 297, 311, 312, 336, 408, 408, 412, 437, 438, 451, 482, 498, 502, 502, 524, 533, 541, 541, 545, 566, 566, 615, 616, 646, 649, 780, 840, 878, 878, 893, 894, 943, 982, 982], "ζ = 1/2": [51, 53, 53, 67, 68, 77, 86, 87, 87, 97, 107, 111, 111, 129, 130, 136, 137, 152, 158, 175, 182, 185, 195, 198, 207, 211, 220, 231, 244, 256, 261, 278, 285, 292, 297, 298, 308, 312, 335, 405, 408, 414, 433, 441, 453, 480, 493, 500, 500, 525, 533, 538, 546, 549, 566, 566, 614, 616, 634, 663, 780, 843, 877, 878, 881, 901, 944, 980, 983]}, "(0, 0, ζ)": {"ζ = 0": [0, 0, 0, 77, 82, 83, 88, 92, 92, 96, 96, 98, 122, 124, 125, 141, 141, 147, 176, 176, 179, 185, 185, 190, 215, 222, 222, 232, 245, 246, 263, 284, 284, 299, 299, 316, 316, 319, 325, 403, 403, 416, 417, 445, 445, 473, 474, 483, 499, 521, 521, 561, 561, 562, 569, 614, 614, 624, 626, 682, 780, 843, 843, 877, 882, 904, 907, 988, 1004], "ζ = 1/4*": [48, 48, 78, 79, 81, 88, 89, 93, 97, 99, 103, 106, 115, 118, 130, 136, 141, 149, 156, 165, 178, 184, 186, 193, 195, 213, 217, 221, 222, 229, 264, 285, 287, 291, 304, 313, 316, 324, 347, 398, 406, 419, 420, 443, 463, 464, 470, 472, 505, 521, 523, 545, 550, 553, 583, 586, 601, 641, 647, 679, 792, 843, 844, 876, 883, 901, 904, 991, 1010], "ζ = 1/2": [70, 70, 76, 77, 87, 89, 90, 90, 104, 107, 112, 112, 119, 120, 129, 129, 141, 153, 155, 165, 165, 175, 176, 194, 194, 197, 207, 207, 220, 227, 257, 267, 287, 287, 316, 317, 320, 320, 357, 398, 398, 421, 422, 452, 460, 461, 472, 473, 505, 524, 524, 535, 535, 548, 586, 586, 590, 649, 650, 679, 802, 844, 844, 876, 882, 899, 900, 994, 1016]}}, "density_of_states": {"bin_width_cm-1": 100, "percent_of_modes": [14, 21, 14, 7, 13, 13, 5, 1, 7, 4, 1]}, "mean_frequency_cm-1": 374, "mean_frequency_by_element_cm-1": {"Ba": 101, "Fe": 267, "Nb": 228, "Si": 576, "O": 437}, "debye_temperature_of_the_mean_frequency_K": 718, "widest_gap_cm-1": 98, "branch_groups": [{"branches": 39, "range_cm-1": [0, 357], "kinetic_energy_percent": {"O": 48, "Ba": 23, "Fe": 18}}, {"branches": 21, "range_cm-1": [397, 682], "kinetic_energy_percent": {"O": 80}}, {"branches": 1, "range_cm-1": [780, 802], "kinetic_energy_percent": {"O": 94}}, {"branches": 6, "range_cm-1": [840, 945], "kinetic_energy_percent": {"O": 76, "Si": 23}}, {"branches": 2, "range_cm-1": [975, 1016], "kinetic_energy_percent": {"O": 55, "Si": 45}}], "zero_point_energy_meV_per_atom": 69.6, "vibrational_free_energy_meV_per_atom": {"50 K": 69, "100 K": 67, "200 K": 56, "298 K": 38, "600 K": -54, "1000 K": -231}, "vibrational_entropy_J_per_K_mol_atoms": {"50 K": 2.0, "100 K": 6.4, "200 K": 14.7, "298 K": 21.4, "600 K": 36.1, "1000 K": 48.1}, "isochoric_heat_capacity_J_per_K_mol_atoms": {"50 K": 4.0, "100 K": 8.9, "200 K": 15.1, "298 K": 18.6, "600 K": 22.8, "1000 K": 24.1}, "isochoric_specific_heat_at_298_K_J_per_g_K": 0.449, "mean_on_site_force_constant_N_per_m": {"Ba": 100, "Fe": 325, "Nb": 404, "Si": 711, "O": 240}, "rms_displacement_along_one_axis_at_298_K_Å": {"Ba": 0.09, "Fe": 0.08, "Nb": 0.08, "Si": 0.077, "O": 0.107}, "rms_displacement_along_one_axis_at_0_K_Å": {"Ba": 0.038, "Fe": 0.041, "Nb": 0.036, "Si": 0.043, "O": 0.062}, "rms_displacement_by_axis_at_298_K_Å": {"Ba": {"c": 0.091, "perpendicular to c": 0.09}, "Fe": {"c": 0.077, "perpendicular to c": 0.081}, "Nb": {"c": 0.071, "perpendicular to c": 0.084}, "Si": {"c": 0.075, "perpendicular to c": 0.078}, "O": {"c": 0.102, "perpendicular to c": 0.109}}}, "ground_state": {"method": "r²SCAN+U", "program": "dft", "energy_above_hull_meV_per_atom": 3, "magnetic_order": "ferrimagnetic", "kind_of_order_is_decided_in_this_method": false}, "notes_on_the_results": {"notes": ["The zone's boundary is listed only where a wave doubles the cell. The softest mode there has 41% of its kinetic energy on Ba, 32% on O and 15% on Nb. O moves furthest.", "The remaining notes are on the crystal's structure and ground state.", "The magnetic order is undecided, since most of the net moment is that of Fe spins, alone or in chains or layers, on which the other spins' couplings largely cancel, and no order was obtained that differs only in that these alternate.", "A non-collinear magnetic order, of which none was calculated, is likely to be lower."]}, "run_times": {"this_property": ["r²SCAN+U single point, 317 runs (spin-polarised): from 22 s (23 atoms, 64 k-points) to 94 s (46 atoms, 32 k-points) on 16 vCPUs (AMD EPYC), summing to 4.9 h.", "PBEsol+U single point (23 atoms, 36 k-points, spin-polarised): 33 s on 4 vCPUs (AMD EPYC).", "PBEsol+U single point (23 atoms, 120 k-points, spin-polarised): 28 s on 16 vCPUs (AMD EPYC).", "PBEsol+U relaxation (23 atoms, 36 k-points, spin-polarised, 8 steps): 29 s on 16 vCPUs (AMD EPYC).", "PBEsol+U single point with band energies, 3 runs (23 atoms, 120 k-points, spin-polarised): from 26 s (bands at 15 k-points) to 56 s (bands at 80 k-points) on 16 vCPUs (AMD EPYC), summing to 2.0 min.", "PBEsol+U DFPT permittivity and Born charges with their ground state (23 atoms, 48 k-points, 360-point k-mesh for the field's response in a reduced basis, spin-polarised): 10 min on 32 vCPUs (AMD EPYC).", "phonopy, phonon spectrum and thermal properties from given force constants (23 atoms): 30 s on 4 vCPUs (Intel Xeon).", "phonopy, phonon density of states from given force constants (23 atoms): 11 s on 4 vCPUs (Intel Xeon).", "phonopy, phonon dispersion from given force constants (23 atoms): 2 s on 4 vCPUs (Intel Xeon).", "Together these used 84 vCPU-hours."]}}